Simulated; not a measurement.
{"material": "amorphous In₄₀Zn₂₉Ga₁₆Mg₁₅ oxide", "family": "amorphous oxide semiconductors", "design": {"base": "In", "second": "Mg", "second_percent": 15, "third": "Zn", "third_percent": 29, "fourth": "Ga", "fourth_percent": 16}, "nominal_atomic_percent": {"Ga": 7.02, "In": 17.54, "Mg": 6.58, "O": 56.14, "Zn": 12.72}, "method": "The learned potential PET-MAD-S 1.6 cooled 6 melts of about 98 atoms (starting temperature 3200 to 3300 K) at 70 to 73 K/ps, with its pressure corrected to DFT's, to 45% of their starting temperature, and then to 300 K in a few ps. r²SCAN+rVV10 then relaxed each glass's atoms and volume at 0 K. Springs kept the hot anions from pairing. So fast a quench leaves more disorder than a real glass has, and the composition may really crystallise or unmix. VASP then calculated the cells in r²SCAN+rVV10 at one k-point, without spin. A cell counts as relaxed if no force is over 0.15 eV/Å. A learned potential proposes how the ions follow a strain or a field, and directions in which it slides are pinned. That can leave one cell's modulus a fifth too high. The moduli are Voigt's averages, an upper bound. Neighbours are counted within 1.32 times the cation's usual distance to its three nearest anions, and their means are over the cations. The mean bond length averages each kind of bond's median. The formation energy is from the elements' crystals and molecules, whose runs had their own cutoff and k-meshes, with no correction. The electrons' responses are plain r²SCAN's. ε∞ is from our DFT code, by perturbation theory on a 3×3×3 mesh, with the cells as VASP had relaxed them. The ions' part of κ is VASP's, with Born charges from a finite field at one k-point. The spectrum is VASP's, of independent electrons on a 3×3×3 mesh, with the empty bands raised by HSE06's shift. Tauc's line is fitted where α is 30,000 to 200,000 per cm, and no gap is given where it ends well below the cells' lowest transitions. The index is at 633 nm, from our DFT code's ε∞, with that spectrum's dispersion.", "check_against_measurements": {"summary": "Against measurements on dense films and bulk glasses of oxides and oxynitrides, this method's mean error, and its root-mean-square error in a change, were: density 1% low and 5% (45 cases); Young's modulus 18% low and 21% (29 cases); index 1% high and 3% (34 cases); dielectric constant κ 3% low and 37% (76 cases); Tauc gap 13% low and 23% (31 cases, and 1 with no value). Over amorphous materials of all sorts, they were 1% high and 2% for 50 bond lengths, and 1% high and 13% for 53 coordination numbers. No formation energy or thermal conductivity was compared. Those cases had ε∞ from VASP's finite field at one k-point, so the index and κ with our DFT code's ε∞ haven't been compared with measurements.", "properties": {"density": {"bar": "met", "least_change_taken_as_resolved": "12%"}, "Young's modulus": {"bar": "missed, with an error in a change of 21% (23% among films), against a bar of 11% and 64% for predicting no change", "least_change_taken_as_resolved": "26%"}, "refractive index": {"bar": "missed, with an error in a change of 4.1% among films, against a bar of 3.5% and 19% for predicting no change", "least_change_taken_as_resolved": "7%"}, "dielectric constant κ": {"bar": "missed, with an error in a change of 37% (45% among films), against a bar of 15% and 90% for predicting no change", "least_change_taken_as_resolved": "57%"}, "mean bond length": {"bar": "missed, with an error in a change of 2.7% among films, against a bar of 2% and 22% for predicting no change", "least_change_taken_as_resolved": "4%"}, "mean coordination number": {"bar": "missed, with an error in a change of 13% (15% among films), against a bar of 10% and 69% for predicting no change", "least_change_taken_as_resolved": "17%"}}}, "density_g_per_cm3": {"mean": 5.832, "standard_error": 0.044, "cells": 6}, "youngs_modulus_gpa": {"mean": 101.28, "standard_error": 1.387, "cells": 6}, "refractive_index": {"mean": 2.101, "standard_error": 0.008, "cells": 4}, "static_dielectric_constant": {"mean": 14.805, "standard_error": 0.5, "cells": 4}, "mean_coordination": {"mean": 4.818, "standard_error": 0.039, "cells": 6}, "mean_bond_length_angstrom": {"mean": 2.054, "standard_error": 0.003, "cells": 6}, "formation_energy_ev_per_atom": {"mean": -1.896, "standard_error": 0.003, "cells": 6}, "reuss_lower_bound_on_youngs_modulus_gpa": 84.759, "neighbours": {"Ga": {"O": {"number": 4.293, "median_distance_angstrom": 1.877}}, "In": {"O": {"number": 5.427, "median_distance_angstrom": 2.152}}, "Mg": {"O": {"number": 4.821, "median_distance_angstrom": 2.028}}, "O": {"Ga": {"number": 0.533, "median_distance_angstrom": 1.877}, "In": {"number": 1.694, "median_distance_angstrom": 2.152}, "Mg": {"number": 0.57, "median_distance_angstrom": 2.028}, "Zn": {"number": 0.97, "median_distance_angstrom": 1.994}}, "Zn": {"O": {"number": 4.267, "median_distance_angstrom": 1.994}}}, "notes_on_the_results": {"remarks": ["HSE06's highest filled and lowest empty levels at Γ, which may be a defect's, lie 2.33, 2.32, 2.35, 2.30 eV apart in the cells. It puts the six levels on each side of the gap 1.18 eV further apart, on average, than r²SCAN does.", "No Tauc gap is given, since the fitted line ends below the cells' lowest transitions.", "The cells' own indices are 2.090, 2.089, 2.104, 2.122, and those cells' mean density is 5.892 g/cm³."]}, "run_times": ["r²SCAN response to a field in our DFT code, 4 runs (96 to 100 atoms): 27 to 28 s each on one H100."]}